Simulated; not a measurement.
{"formula": "Ag2OsBr6", "space_group": "R-3", "property": "a calculation that gave no result", "of": {"calculation": "magnetocrystalline anisotropy", "settings": {"functional": "r2SCAN", "self-consistent": false}}, "method": {"name": "magnetocrystalline anisotropy, for the crystal as relaxed in r²SCAN+rVV10", "program": "dft"}, "notes": ["The remaining notes are on the crystal's structure and ground state.", "Without a U, the gap in r²SCAN+rVV10 of a compound with moments on an open d shell can be several times too narrow.", "The magnetic orders were compared without spin–orbit coupling, which is strong on Os, and can change which is lowest.", "r²SCAN+rVV10 can choose the wrong magnetic order, or give one to a crystal that really has none."], "caution": "The crystal's structure or ground state is in some doubt; see the notes after the results.", "structure": {"cell": {"a": 6.862, "c": 17.364}, "sites": [["Ag", "6c", 0, 0, 0.3075], ["Os", "3a", 0, 0, 0], ["Br", "18f", 0.0307, 0.3104, 0.0829]], "relaxed_in": "r²SCAN+rVV10", "starting_structure": "a calculated one, made by putting other elements into a structure from the Materials Project or the Crystallography Open Database and relaxing it with the learned potential PET-OMat"}, "ground_state": {"method": "r²SCAN+rVV10", "program": "dft", "energy_above_hull_meV_per_atom": 2, "magnetic_order": "antiferromagnetic"}, "notes_on_the_results": {"notes": ["The anisotropy is not settled, since second variation couldn't be solved, and self-consistent runs alone aren't made for an order of so low a symmetry. The finest k-mesh has 32 points, with a smearing of 0.05 eV.", "The remaining notes are on the crystal's structure and ground state.", "The crystal's relaxation moved far from the starting structure.", "In its magnetic order, a distortion strains the crystal by up to 0.5% and shifts atoms by up to 0.04 Å, which is averaged out in the structure that is given."]}, "run_times": {"this_calculation": ["r²SCAN single point with force-theorem magnetic anisotropy, stopped by an error (18 atoms, 32 k-points, spin-polarised): 1.7 min on 16 vCPUs (Intel Xeon).", "r²SCAN single point (18 atoms, 32 k-points, spin-polarised): 35 s on 16 vCPUs (Intel Xeon).", "pymatgen, Ewald sums of magnetic dipoles: 1 s on 4 vCPUs (AMD EPYC).", "Together these used 36 vCPU-minutes."]}}